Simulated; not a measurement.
{"formula": "C10H22N2O", "space_group": "C2/c", "property": "Bader charges", "method": {"name": "r²SCAN+rVV10, with Bader's analysis of the density", "program": "our DFT code", "known_error": "In our tests on over 100 crystals, our DFT code's and VASP's mean charges of an element differed by 0.01 e in the median, and by about 0.3 e at most, in perchlorates, where our DFT code's match a calculation with all the electrons."}, "notes": ["Sites are numbered by element in the order of the structure's list, and are given only where an element's atoms differ by 0.05 e or more.", "A Bader charge is not an oxidation state: in a salt it's usually smaller, and in an alloy it also counts how the atoms share the space.", "Our own script averages the atoms' charges, and gives any maximum of the density on a bond between two like atoms of a non-metal or metalloid to those atoms.", "The remaining notes are on the crystal's structure and ground state.", "In a crystal of molecules, the gap in r²SCAN+rVV10 was typically 35 to 45% narrower than by G₀W₀ in our tests."], "structure": {"cell": {"a": 15.426, "b": 4.912, "c": 13.588, "beta": 91.56}, "sites": [["C", "8f", 0.0172, 0.3736, 0.0268], ["C", "8f", 0.1129, 0.4076, 0.0532], ["C", "8f", 0.1251, 0.277, 0.4085], ["C", "8f", 0.1638, 0.477, 0.962], ["C", "8f", 0.1721, 0.2138, 0.3147], ["H", "8f", 0.0165, 0.3566, 0.8026], ["H", "8f", 0.0092, 0.2019, 0.9745], ["H", "8f", 0.0081, 0.1729, 0.3449], ["H", "8f", 0.1191, 0.4271, 0.6073], ["H", "8f", 0.1306, 0.1013, 0.4591], ["H", "8f", 0.1382, 0.2231, 0.0892], ["H", "8f", 0.143, 0.0392, 0.2764], ["H", "8f", 0.1633, 0.305, 0.9105], ["H", "8f", 0.1686, 0.3895, 0.2655], ["H", "8f", 0.2403, 0.1693, 0.3311], ["H", "8f", 0.2317, 0.4818, 0.482], ["O", "4e", 0, 0.7733, 0.25], ["N", "8f", 0.0332, 0.3311, 0.3851]], "relaxed_in": "r²SCAN+rVV10", "starting_structure": "a measured one from the Crystallography Open Database"}, "values": {"mean_charges_e": {"C": 0.15, "H": 0.09, "O": -1.28, "N": -1.12}, "charges_of_unlike_sites_e": {"C1": 0.37, "C2": 0.01, "C3": 0.38, "C4": 0.01, "C5": -0.03, "H1": 0.6, "H2": -0.01, "H3": 0.4, "H4": 0.01, "H5": -0.02, "H6": 0.0, "H7": 0.03, "H8": 0.0, "H9": 0.01, "H10": 0.0, "H11": 0.0}, "mean_basin_volumes_Å3": {"C": 7.7, "H": 6.1, "O": 21.0, "N": 11.6}}, "ground_state": {"method": "r²SCAN+rVV10", "program": "our DFT code", "energy_above_hull_meV_per_atom": 65, "magnetic_order": "none"}, "notes_on_the_results": {"notes": ["The remaining notes are on the crystal's structure and ground state.", "Its volume ends 7% smaller than in the measured structure from which it began. The calculation leaves out thermal and zero-point expansion."]}, "run_times": {"this_property": ["Our DFT code, r²SCAN+rVV10 single point with Bader charges (70 atoms, 80 k-points): 29 s on 16 vCPUs (AMD EPYC)."]}}